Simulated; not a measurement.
{"formula": "AgPtAsS2", "space_group": "Cmc2_1", "property": "relaxed structure and formation energy", "method": {"name": "r²SCAN", "program": "dft", "known_error": "On compounds other than oxides and halides in our tests, it missed measured formation enthalpies by 0.06 eV per atom and volumes by 1.6% on average. Its competing phases and elements may have used any of our builds. Put on one zero, their energies agreed within 0.13 meV per atom in nine of ten, but about one magnetic run in fifty ended in another state."}, "notes": ["A learned potential took the relaxation's first steps, and DFT finished it. No distortion of lower symmetry was looked for, except any that an order of spins or orbitals brings, so the crystal may be unstable against one.", "The values with spin–orbit coupling rest on a further run, with no atom moved. All the others leave it out.", "The hull is built from a list of measured and predicted phases of these elements, in the same method. Most of those were relaxed by a learned potential and then loosely by DFT, which in a few left the potential's cell as it was.", "In our tests the cohesive energies of 22 transition metals missed by 0.4 eV per atom on average, and a compound carries its elements' errors in proportion.", "A label such as S1 counts that element's sites, in the structure's order.", "Our list of phases has no other structure of this formula, so none was compared.", "r²SCAN puts Cu's and Ag's filled d levels too high, so such a compound's gap is typically 0.6 to 1.1 eV too narrow, and can close."], "caution": "Some of these results are doubtful; see the notes after them.", "structure": {"cell": {"a": 3.789, "b": 17.255, "c": 5.93}, "sites": [["Ag", "4a", 0, 0.0373, 0], ["Pt", "4a", 0, 0.316, 0.0099], ["As", "4a", 0, 0.2676, 0.4019], ["S", "4a", 0, 0.0989, 0.6107], ["S", "4a", 0, 0.3695, 0.6374]], "relaxed_in": "r²SCAN", "before_relaxation": {"source": "a calculated one, made by putting other elements into a structure from the Materials Project or the Crystallography Open Database and relaxing it with the learned potential PET-OMat", "space_group": "Cmc2_1", "cell": {"a": 3.865, "b": 17.209, "c": 5.969}, "sites": [["Ag", "4a", 0, 0.0383, 0], ["Pt", "4a", 0, 0.3168, 0.0139], ["As", "4a", 0, 0.2667, 0.4064], ["S", "4a", 0, 0.0991, 0.6121], ["S", "4a", 0, 0.3707, 0.6412]]}}, "values": {"formation_energy_eV_per_atom": -0.374, "energy_above_hull_meV_per_atom": 0, "cohesive_energy_eV_per_atom": 3.84, "band_gap_eV": 0.24, "gap_is_direct": false, "least_direct_gap_eV": 0.61, "density_g_per_cm3": 7.57, "volume_Å3_per_atom": 19.39, "magnetic_order": "none", "formation_energy_with_spin_orbit_eV_per_atom": -0.371, "band_gap_with_spin_orbit_eV": 0.21, "least_direct_gap_with_spin_orbit_eV": 0.66, "dimensions_of_bonding": 3, "is_polar": true, "nearest_neighbours_Å": {"As–S": 2.25, "Pt–S": 2.39, "Ag–S": 2.44}, "neighbours": {"Ag": "4 S (1 at 2.44, 1 at 2.54 and 2 at 2.62 Å) [AgS₄, with angles of 91, 93, 121 and 130°]", "Pt": "3 S (1 at 2.39 and 2 at 2.47 Å) and 3 As at 2.47 Å [PtS₃As₃ octahedron, angles 80 to 100°]", "As": "1 S at 2.25 Å and 3 Pt at 2.47 Å", "S1": "2 Ag at 2.44 and 2.54 Å and 2 Pt at 2.47 Å", "S2": "1 As at 2.25 Å, 1 Pt at 2.39 Å and 2 Ag at 2.62 Å"}, "shortest_distances_of_other_pairs_Å": {"Ag–Ag": 3.23, "Pt–Pt": 3.79}, "lowest_mixture_of_other_formulas": [{"formula": "Ag7AsS6", "space_group": "P2_13", "share_of_atoms": 0.4, "formation_energy_eV_per_atom": -0.151, "structure_is_from": "the Materials Project"}, {"formula": "PtS2", "space_group": "P-3m1", "share_of_atoms": 0.343, "formation_energy_eV_per_atom": -0.45, "structure_is_from": "the Materials Project"}, {"formula": "PtAs2", "space_group": "Pa-3", "share_of_atoms": 0.257, "formation_energy_eV_per_atom": -0.592, "structure_is_from": "the Materials Project"}], "energy_above_that_mixture_meV_per_atom": -7}, "notes_on_the_results": {"notes": ["With a gap as narrow as this crystal's, r²SCAN can put the wrong valley lowest, as it does in Ge.", "Through its 4 S, Ag shares corners with 4 Ag (Ag–S–Ag 81 to 93°) and 6 Pt. Through its 3 S, Pt shares corners with 6 Ag and 2 Pt (Pt–S–Pt 100°). That count leaves out As.", "The formation energy is relative to fcc Ag, fcc Pt, black As (not its usual form) and orthorhombic S₈.", "The relaxed crystal is itself among the listed phases, one built by analogy with a form of CuPtAsS₂.", "No moments survive from a start with parallel spins.", "The band gap is indirect, from the zone-boundary point k = (0, 1, 0) to a point near k = (0, 1, 0.38). The least direct gap lies at a point near k = (0, 1, 0.35). Here k is in the reciprocal axes of the conventional cell."]}, "run_times": {"relaxation_and_ground_state": ["r²SCAN single point, 4 runs (10 atoms): from 12 s (60 k-points) to 34 s (240 k-points) on 4 vCPUs (AMD EPYC), summing to 92 s.", "r²SCAN relaxation (10 atoms, 135 k-points, 7 steps): 14 s on 16 vCPUs (AMD EPYC).", "r²SCAN single point with band energies (10 atoms, 120 k-points, bands at 153 k-points): 16 s on 16 vCPUs (AMD EPYC).", "r²SCAN single point with band energies (10 atoms, 120 k-points, bands at 41 k-points): 32 s on 4 vCPUs (AMD EPYC).", "r²SCAN+SOC single point with band energies (10 atoms, 60 k-points, bands at 14 k-points): 17 s on 16 vCPUs (AMD EPYC).", "Together these used 21 vCPU-minutes."]}}